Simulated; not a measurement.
{"material": "amorphous SnO₂", "defect": "P in place of O", "method": "These results are calculated by density functional theory, in the hybrid HSE06 unless a key names another functional. The film is modelled by 6 periodic cells, with no surface, which were chosen from 8 for a low energy and a wide gap. First the learned potential PET-MAD-S 1.6 quenched them from the melt at about 60 K/ps, with springs to keep hot anions from pairing. r²SCAN then aged each by keeping whichever of over 100 local disturbances lowered it, and r²SCAN+rVV10 relaxed it to zero stress. Plain r²SCAN then relaxed its atoms once more. Each site is a random O atom of a cell. The film only relaxes about the defect, and isn't melted or annealed with it, so an impurity that was there during growth may be bonded otherwise. Our plane-wave PAW DFT code relaxed each charge at fixed volume and spin, first in r²SCAN (500 eV) from distorted starts and from the neighbouring charges' structures, and then in HSE06 (450 eV) from the best of those, at the k-point (¼, ¼, ¼), with Γ too for the band edges. Spin–orbit coupling and zero-point motion are left out. Charged cells have Kumagai and Oba's correction, and vertical levels that of Gake et al., both in our own code, with the film's dielectric constants from perturbation theory in r²SCAN, at Γ in one to three of its cells.", "known_error": "In our tests, mostly on vacancies, H and main-group guests in oxides and nitrides, a site's thermodynamic level in HSE06 moved by 0.05 eV in VASP at the same structures (root mean square), by 0.2 in a cell four times as large, and by 0.2 with 60% more starts, which moved a mean of six sites by 0.1. Most hardly moved, and a few by 1 eV or more. Those starts moved HSE06's vertical levels by 0.4 eV, and formation energies in both HSE06 and r²SCAN by 0.2, apart from two sites in Si₃N₄. Where we compared them, HSE06's gaps of such cells lay from about 1.5 eV under measured ones (SiO₂ and AlN) to about 1 over (Nb₂O₅), so whether a level near an edge is in a real film's gap isn't settled.", "check_against_measurements": "In HSE06, eleven vertical levels in amorphous oxides were 0.9 eV from measured absorption, photoemission and detrapping energies (root mean square), which misses our bar of 0.6, though an absorption also has the attraction that these leave out. The error in a change was 1.2 eV, against 2.1 for predicting none. HSE06's thermodynamic levels in two silicate glasses failed against redox potentials in melts: under 80% of pairs were in order, and changes were worse than predicting none. A melt compensates each charge and these cells don't, and the errors follow the defect's charge, by about 1 eV for each unit.", "definitions": "A level is the Fermi level at which two relaxed charges are equal in energy, whatever barrier lies between them. A vertical level keeps the atoms of its first charge, and has no attraction between electron and hole. Each method's edges are its own highest filled and lowest empty levels of the same cell with nothing added. They can be tail states, and they and the film's own traps can lie on the miscoordinated atoms that a fast quench leaves. U is the level at which a charge gains an electron less that at which it loses one. It is given only at sites where every carrier is on or beside the defect, so its mean needn't be the difference of the mean levels. A carrier counts as spread if under about half of it lies in a sphere of 15 atoms' volume. So small a cell can't hold a shallow, hydrogen-like state. A state with no unpaired electron is spin-restricted. Each method has its own state of each charge, which is the lowest that it found, except that one with a spread carrier has to be 0.7 eV lower to count, and one with a carrier trapped elsewhere 0.5 eV. Charges that weren't tried can be lower, as the film itself can trap further carriers. A bond is any contact within 0.45 Å of the covalent radii's sum that no third atom bridges at over 80°. Formation energies have the Fermi level at the method's own valence edge, and exchange atoms with black P and O₂ molecules. They leave out what the glass itself gained, where undoing the defect shows a gain. An atom's spin or share is that in its Voronoi cell.", "charges_tried": ["+1", "0", "−1"], "site": "4 of 6", "place_angstrom": [0.21, 4.2, 0.44], "bonds_of_the_O_that_was_there_in_r2scan": "Sn at 1.98, Sn at 2.05, Sn at 2.07 Å", "the_host_cells_atoms_by_number_of_bonds_in_r2scan": {"O": {"2": 5, "3": 63, "4": 2}, "Sn": {"5": 5, "6": 28, "7": 2}}, "structure_before_relaxing_made_from_the_r2scan_host": {"lattice_angstrom": [[11.402, 0.117, -0.238], [0.113, 10.797, -0.205], [-0.235, -0.208, 10.659]], "positions_angstrom": {"O1": [2.22, 2.74, 1.47], "O2": [10.14, 9.42, 7.21], "O3": [3.36, 10.48, 5.67], "O4": [4.82, 5.14, 2.69], "O5": [4.59, 1.64, 4.82], "O6": [10.45, 1.57, 7.45], "O7": [7.07, 0.49, 0.12], "O8": [5.17, 8.5, 3.96], "O9": [1.44, 6.41, 10.57], "O10": [8.91, 8.32, 10.08], "O11": [3.49, 7.62, 2.02], "O12": [1.9, 9.0, 4.28], "O13": [7.4, 3.14, 1.18], "O14": [3.77, 1.87, 7.65], "O15": [5.37, 4.97, 5.31], "O16": [0.15, 0.41, 1.94], "O17": [3.04, 10.52, -0.05], "O18": [6.83, 8.38, 1.45], "O19": [1.16, 1.47, 4.65], "O20": [9.75, 6.86, 6.24], "O21": [1.24, 2.93, 6.63], "O22": [5.2, -0.11, 2.29], "O23": [4.04, 1.62, 10.19], "O24": [9.22, 9.83, 1.95], "O25": [0.78, 7.86, 6.42], "O26": [7.32, 1.51, 8.49], "O27": [4.08, 4.76, 0.13], "O28": [5.25, 10.15, 8.38], "O29": [9.71, 6.1, 0.91], "O30": [0.21, 1.46, 10.11], "O31": [10.88, 10.2, 4.36], "O32": [9.63, 2.24, 1.26], "O33": [7.23, 6.4, 6.62], "O34": [8.12, 0.89, 6.21], "O35": [3.98, 7.84, 10.3], "O36": [1.44, 0.55, 8.09], "O37": [11.1, 7.4, 3.46], "O38": [4.69, 7.66, 6.62], "O39": [7.44, 8.8, 7.42], "O40": [0.36, 9.16, 9.96], "O41": [5.99, 3.77, 9.64], "O42": [2.89, 9.01, 8.07], "O43": [4.55, 4.91, 7.85], "O44": [6.12, 10.11, 5.53], "O45": [9.46, 0.08, 9.95], "O46": [8.53, 8.98, 4.76], "O47": [6.99, 6.7, 4.02], "O48": [4.88, 2.65, 2.16], "O49": [3.11, 3.71, 5.02], "O50": [2.17, 5.82, 7.39], "O51": [9.02, 3.25, 9.31], "O52": [7.16, 3.84, 6.95], "O53": [2.89, 0.24, 3.04], "O54": [7.54, 0.88, 3.23], "O55": [1.36, 5.55, 2.45], "O56": [0.16, 5.04, 5.16], "O57": [2.07, 3.61, 9.36], "O58": [10.77, 6.77, 8.64], "O59": [11.27, 3.57, 2.83], "O60": [9.79, 1.86, 4.08], "O61": [2.92, 6.83, 4.86], "O62": [10.98, 4.37, 7.98], "O63": [6.67, 5.95, 1.2], "O64": [8.96, 4.8, 3.41], "O65": [6.96, 3.39, 4.07], "O66": [8.33, 5.88, 9.1], "O67": [6.23, 6.97, 9.26], "O68": [9.41, 3.76, 5.83], "O69": [1.0, 8.77, 1.81], "Sn70": [8.86, 0.12, 4.51], "Sn71": [2.14, 4.84, 0.61], "Sn72": [2.79, 1.8, 5.85], "Sn73": [1.85, 7.33, 3.16], "Sn74": [6.54, 5.22, 8.24], "Sn75": [3.58, 5.39, 6.1], "Sn76": [9.15, 7.83, 8.05], "Sn77": [2.14, 8.26, 10.86], "Sn78": [5.74, 4.19, 1.05], "Sn79": [10.49, 8.4, 5.16], "Sn80": [8.48, 2.84, 2.86], "Sn81": [4.77, 8.16, 8.59], "Sn82": [5.46, 7.08, 2.52], "Sn83": [7.95, 7.13, 0.25], "Sn84": [10.74, 5.54, 2.77], "Sn85": [0.23, 2.34, 1.35], "Sn86": [2.69, 8.52, 6.11], "Sn87": [0.23, 5.89, 7.07], "Sn88": [6.62, 8.07, 5.49], "Sn89": [11.21, 3.16, 4.88], "Sn90": [10.58, 9.77, 0.51], "Sn91": [3.67, 1.19, 1.41], "Sn92": [4.03, 3.37, 9.06], "Sn93": [10.11, 5.09, 9.69], "Sn94": [1.11, 10.56, 3.38], "Sn95": [3.26, 0.17, 8.91], "Sn96": [7.62, 4.99, 5.15], "Sn97": [8.7, 2.59, 7.31], "Sn98": [7.24, 10.33, 1.57], "Sn99": [11.01, -0.07, 8.61], "Sn100": [0.64, 2.56, 8.49], "Sn101": [4.91, 3.5, 4.0], "Sn102": [6.89, 10.73, 7.26], "Sn103": [8.13, 1.72, 10.36], "Sn104": [4.68, 10.48, 4.02], "P105": [0.21, 4.2, 0.44]}}, "gap_in_hse06_ev": 2.2, "gap_in_r2scan_ev": 1.12, "levels": [{"charges": "+1/0", "above_valence_edge_in_hse06_ev": null, "below_conduction_edge_in_hse06_ev": null, "notes_on_hse06": ["Here there is no value, as a carrier is spread over the cell at charge 0."]}, {"charges": "0/−1", "above_valence_edge_in_hse06_ev": null, "below_conduction_edge_in_hse06_ev": null, "notes_on_hse06": ["Here there is no value, as a carrier is spread over the cell at charge 0 and −1."]}], "states_in_hse06": [{"charge": "+1", "unpaired_electrons": 0, "carriers": "on or beside the defect", "lowest_of_the_charges_tried_at_fermi_levels": "throughout the gap", "formation_energy_in_r2scan_ev": 3.04, "correction_included_in_hse06_ev": 0.24, "bonds_of_the_added_P": "O at 1.62, Sn at 2.48, Sn at 2.50, Sn at 2.65 Å", "new_bonds_between_anions": ["O55–P105 at 1.62 Å"], "unpaired_electrons_tried_in_either_method": [0, 2], "starts": {"HSE06": 1, "r²SCAN": 12}, "largest_force_ev_per_angstrom": 0.016, "relaxed_positions_of_atoms_that_moved_over_0.15_angstrom": {"O1": [2.24, 2.31, 2.0], "O5": [4.43, 1.58, 4.62], "O9": [2.77, 7.14, 9.79], "O12": [1.73, 8.91, 4.36], "O14": [3.95, 1.65, 7.54], "O15": [5.29, 5.02, 5.16], "O17": [2.69, 10.83, -0.05], "O23": [4.19, 1.49, 10.19], "O25": [0.8, 7.73, 6.5], "O27": [4.15, 4.7, -0.21], "O28": [5.23, 10.02, 8.21], "O29": [9.5, 6.11, 1.06], "O30": [0.16, 1.69, 10.18], "O32": [9.69, 2.45, 1.25], "O33": [7.05, 6.45, 6.53], "O35": [4.35, 8.99, 10.53], "O38": [4.24, 7.38, 6.83], "O39": [7.57, 8.82, 7.34], "O41": [6.16, 3.73, 9.57], "O43": [4.59, 4.74, 7.76], "O50": [2.05, 5.62, 7.54], "O52": [7.27, 3.93, 6.88], "O53": [2.94, -0.26, 2.9], "O55": [0.88, 5.82, 2.0], "O57": [2.33, 3.33, 9.0], "O59": [11.26, 3.74, 2.85], "O61": [2.76, 6.7, 4.82], "O62": [11.22, 4.41, 8.19], "O64": [8.84, 4.73, 3.61], "O67": [6.03, 6.92, 9.28], "O68": [9.71, 3.69, 6.04], "Sn71": [2.48, 5.48, -1.07], "Sn77": [2.44, 8.65, 11.13], "Sn79": [10.57, 8.48, 5.26], "Sn81": [4.49, 8.08, 8.79], "Sn84": [10.46, 5.63, 2.92], "Sn85": [0.36, 2.34, 1.48], "Sn87": [0.07, 5.82, 7.04], "Sn88": [6.86, 8.14, 5.38], "Sn92": [4.33, 3.08, 8.94], "Sn96": [7.35, 5.0, 5.09], "Sn101": [4.78, 3.49, 3.9], "P105": [0.92, 4.82, 0.73]}}, {"charge": "0", "unpaired_electrons": 1, "carriers": "some spread over the cell", "bonds_of_the_added_P": "O at 1.62, Sn at 2.48, Sn at 2.49, Sn at 2.64 Å", "new_bonds_between_anions": ["O55–P105 at 1.62 Å"], "atoms_with_most_spin": [{"atom": "Sn82", "spin": 0.03, "from_the_added_atom_angstrom": 5.4, "bonds": "O at 2.03, O at 2.04, O at 2.10, O at 2.13, O at 2.16, O at 2.18 Å"}], "unpaired_electrons_tried_in_either_method": [1], "starts": {"HSE06": 2, "r²SCAN": 17}, "largest_force_ev_per_angstrom": 0.018, "relaxed_positions_of_atoms_that_moved_over_0.15_angstrom": {"O1": [2.25, 2.35, 2.02], "O2": [10.28, 9.43, 7.26], "O5": [4.44, 1.59, 4.63], "O8": [5.12, 8.39, 4.05], "O9": [2.82, 7.13, 9.79], "O12": [1.74, 8.91, 4.35], "O14": [3.96, 1.64, 7.56], "O15": [5.29, 5.01, 5.17], "O17": [2.61, 10.91, -0.01], "O23": [4.2, 1.48, 10.21], "O25": [0.8, 7.72, 6.49], "O27": [4.15, 4.69, -0.2], "O28": [5.24, 10.0, 8.16], "O29": [9.5, 6.1, 1.07], "O30": [0.15, 1.71, 10.19], "O32": [9.7, 2.46, 1.25], "O33": [7.04, 6.45, 6.54], "O35": [4.24, 9.15, 10.4], "O38": [4.25, 7.38, 6.81], "O39": [7.58, 8.82, 7.34], "O41": [6.17, 3.72, 9.56], "O43": [4.58, 4.73, 7.77], "O50": [2.06, 5.62, 7.54], "O52": [7.27, 3.92, 6.88], "O53": [2.93, -0.23, 2.92], "O55": [0.88, 5.83, 1.99], "O57": [2.34, 3.33, 9.0], "O59": [11.27, 3.75, 2.86], "O61": [2.76, 6.69, 4.8], "O62": [11.22, 4.4, 8.18], "O64": [8.85, 4.73, 3.61], "O67": [6.02, 6.92, 9.3], "O68": [9.71, 3.69, 6.03], "Sn71": [2.5, 5.48, -1.07], "Sn76": [9.24, 7.92, 8.13], "Sn77": [2.36, 8.69, 11.07], "Sn81": [4.49, 8.07, 8.76], "Sn84": [10.46, 5.63, 2.92], "Sn85": [0.37, 2.35, 1.48], "Sn87": [0.08, 5.81, 7.04], "Sn88": [6.85, 8.14, 5.38], "Sn92": [4.34, 3.07, 8.94], "Sn95": [3.34, 0.08, 9.01], "Sn96": [7.35, 5.01, 5.09], "Sn101": [4.77, 3.5, 3.9], "P105": [0.92, 4.82, 0.72]}}, {"charge": "−1", "unpaired_electrons": 0, "carriers": "some spread over the cell", "bonds_of_the_added_P": "O at 1.62, Sn at 2.48, Sn at 2.49, Sn at 2.64 Å", "new_bonds_between_anions": ["O55–P105 at 1.62 Å"], "unpaired_electrons_tried_in_either_method": [0], "starts": {"HSE06": 1, "r²SCAN": 9}, "largest_force_ev_per_angstrom": 0.024, "relaxed_positions_of_atoms_that_moved_over_0.15_angstrom": {"O1": [2.25, 2.37, 2.02], "O5": [4.44, 1.59, 4.63], "O8": [5.09, 8.38, 4.06], "O9": [2.84, 7.14, 9.79], "O12": [1.74, 8.91, 4.35], "O14": [3.97, 1.64, 7.56], "O15": [5.29, 5.01, 5.17], "O17": [2.59, 10.92, 0.0], "O23": [4.2, 1.48, 10.21], "O25": [0.8, 7.72, 6.48], "O27": [4.15, 4.68, -0.19], "O28": [5.24, 10.0, 8.15], "O29": [9.49, 6.1, 1.06], "O30": [0.14, 1.72, 10.19], "O32": [9.7, 2.47, 1.25], "O33": [7.04, 6.44, 6.55], "O35": [4.23, 9.18, 10.38], "O38": [4.26, 7.38, 6.81], "O39": [7.58, 8.83, 7.35], "O41": [6.16, 3.72, 9.57], "O43": [4.58, 4.74, 7.78], "O50": [2.05, 5.63, 7.55], "O53": [2.92, -0.22, 2.92], "O55": [0.87, 5.84, 1.97], "O57": [2.34, 3.33, 9.0], "O59": [11.28, 3.75, 2.86], "O61": [2.75, 6.69, 4.8], "O62": [11.19, 4.4, 8.16], "O64": [8.84, 4.73, 3.6], "O67": [6.02, 6.92, 9.31], "O68": [9.68, 3.68, 6.01], "Sn71": [2.51, 5.48, -1.07], "Sn76": [9.24, 7.92, 8.13], "Sn77": [2.34, 8.7, 11.06], "Sn81": [4.5, 8.07, 8.76], "Sn84": [10.46, 5.64, 2.91], "Sn85": [0.37, 2.36, 1.48], "Sn87": [0.08, 5.82, 7.04], "Sn88": [6.83, 8.14, 5.39], "Sn92": [4.34, 3.06, 8.94], "Sn95": [3.34, 0.07, 9.02], "Sn96": [7.36, 5.0, 5.1], "Sn101": [4.77, 3.5, 3.9], "P105": [0.91, 4.82, 0.71]}}]}